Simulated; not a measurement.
{"reaction": "[WF₅(H₂O)] + F⁻ ⇌ [WF₆]⁻ + H₂O", "what": "Binding of F⁻, to give W(V) with 6 × fluoride, at a net charge of −1", "ligand": {"name": "fluoride", "as_a_neutral_molecule": "HF", "SMILES_without_its_movable_protons,_and_with_its_donors_numbered": "[F-:1]"}, "about": "An equilibrium in water at 25 °C and infinite dilution, of the sort that decides what wet etches, cleans and polishes dissolve and keep in solution. A complex here has one central atom, and is given in its lowest form found, with whatever number of bound waters that has. Ions and ligands are crossed to fill series, so many of these species would really precipitate, polymerise or react further, or form too slowly to be seen, and none of that is considered.", "series": ["Binding of F⁻, to give M(V) with 6 × fluoride, at a net charge of −1", "Binding of L, with a charge of −1, to give W(V) with 6 × L, at a net charge of −1", "Binding of F⁻, to give W(V) with n × fluoride, at a net charge of +5 − n"], "method": {"solvent": "There are two models of the water, both inside a continuum. The fuller one gives each solute 12 explicit outer waters, beyond any that are bound to its centre. The other has no outer waters. The continuum has no hydrogen bonds, and hydrates small or highly charged ions too weakly, so without outer waters a reaction that neutralises charge is often too favourable by many powers of ten.", "structures": "The learned potential OrbMol-v2, with a cheap continuum and corrections from DFT, searched the number of bound waters, the donors, the protons' places, the shape and the conformation. The lowest forms were then relaxed in B3LYP-D4 by PySCF, in C-PCM water with SMD's radii, with def2-SVP on H to F, def2-TZVP on heavier atoms (less the main groups' f functions), and diffuse functions on N, chalcogens and halogens. They were ranked by their free energy in ωB97M-V, the main method, less 8 kJ/mol for each bound water, which is our estimate of its gain from outer waters. The lowest was given outer waters, as were any close second and any likely form with one or two more bound waters, which may last only among outer ones. The lowest of those was then taken, by that method and the potential's vibrations, or by DFT's own where those were in doubt. It's used in every method. The model with no outer waters uses the form from which that cluster was begun, which needn't be its own lowest. Except under its clusters, a species is described below as it is with no outer waters.", "outer_waters": "The learned potential searched about 250 arrangements of the outer waters on that form, and B3LYP-D4 relaxed the whole of the likeliest cluster in which the solute keeps its protons and ligands. Its vibrations are from one-sided differences of DFT's forces, less the potential's estimate of their anharmonic error. A solute X has the chemical potential of X(H₂O)₁₂, less that of (H₂O)₁₂ at a twelfth of the liquid's concentration. One minimum so stands for the liquid's many arrangements. Bound waters may come off as it relaxes, which leaves more than 12 outer ones, and those further ones are subtracted at water's own chemical potential. The solute's conformation isn't searched again among the waters, so it may keep an inner hydrogen bond that they would really open. A free ligand, or an ion with only water's ligands, usually has the mean of two or three independent searches. Any CCSD(T) value with outer waters is ωB97M-V's, plus what CCSD(T) changes in the reaction without them, in which each proton is for this counted as H₃O⁺ less H₂O. There is none if a species has another form among the waters.", "free_energies": "All methods share the terms for nuclear motion: a rigid rotor with B3LYP-D4's unscaled harmonic vibrations, from differences of its forces, with Grimme's free-rotor entropy for modes under about 100 cm⁻¹. Small imaginary wavenumbers, which waters' nearly free turns often give, count as real. The terms include the spin's multiplicity and the symmetry number, which for a complex and its clusters is that of its donors on the nearest ideal polyhedron, halved if it's chiral and its ligand isn't. A linear complex has the whole molecule's, if that is larger. Other forms, conformers and orbital degeneracy aren't counted. Solutes are at 1 mol/L, and water is the pure liquid.", "stand_ins": "So it searched again, with a closed-shell element standing in for the centre, for the outer waters of [WF₅(H₂O)], and for the forms and outer waters of [WF₆]⁻. DFT relaxed both results with the real element, and the second was taken if it was clearly lower or a new form.", "energies": "Final energies are single points by PySCF, in the def2-TZVPD basis with density fitting, in SMD's continuum of water at 25 °C, with SMD18's radii for Br and I and at least 2 Å for each metal. Elements past Kr have def2's scalar-relativistic core potentials, and there is no other relativity, no spin–orbit coupling and no counterpoise correction. The second continuum is C-PCM, with 1.2 times the van der Waals radii (1.32 Å for H, and at least 2.4 Å for metals) and no surface tensions. The values in a vacuum are on the same structures. There most ions with two or more negative charges don't bind their last electrons, which only the basis holds in. Open shells are unrestricted. Several fillings of the centre's open shell were tried where its levels lie close.", "water": "With outer waters, a water molecule's chemical potential is the step from (H₂O)₁₂ to (H₂O)₁₃, by the means of about 16 searches of each. Without them, it's that of one molecule in the continuum, at 55.34 mol/L.", "properties": "Charges, spins and Wiberg's bond orders are of ωB97M-V's orbitals in SMD, in intrinsic atomic orbitals that are built on the free atoms' Hartree–Fock orbitals. The frontier levels are that calculation's too, where the lowest empty one is often a diffuse state, and the dipole is about the centre of mass.", "tests": "Of 464 species that were searched again with twice the starts, 13 came out over 14 kJ/mol lower with outer waters, which is 2.5 powers of ten in a constant, and 13 as much higher. The largest fall was 25 kJ/mol. Of 925 searches of outer waters on ions that had several, 1 ended over 25 kJ/mol above their middle one, or the lower of two. Such a stray is left out, but wouldn't be noticed in a complex with a ligand, which nearly always has only one. In 189 reactions with no outer waters, ωB97M-V/def2-QZVPPD was 2.9 kJ/mol from the main method on average (4.2% of their free energies' mean size). In 189 reactions with no outer waters, ωB97M-V by Psi4 was 0.9 kJ/mol from the main method on average (1.3% of their free energies' mean size).", "runs": "The runs below include those on rival forms, whose warnings needn't apply to the forms that are used."}, "doubts": ["Some of these results are doubtful; see the notes after them."], "results": [{"model": "with 12 outer waters", "equation": "[WF₅(H₂O)] + F⁻ ⇌ [WF₆]⁻ + H₂O", "known_error": "Against 553 binding constants that were measured, or follow from measured constants, ωB97M-V's values with 12 outer waters were 2.5 powers of ten off on average (50% of their mean size), with a mean error of +1.8. The other methods' average misses were: PBE0-D3(BJ) 3.3, r²SCAN-D4 2.9, CCSD(T) 2.5 (on 131). Between like-charged cases that differ only in the ion or the ligand, the 2741 changes were off by 67% of their measured mean size, and 92% of the 1754 of a power of ten or more had the right sign. Within one oxidation state, the 2708 changes were off by 67% of their measured mean size, and 92% of the 1736 of a power of ten or more had the right sign. The check of ωB97M-V, whose marks were 2 powers of ten, 50% and 85%, was missed. For the 270 with a ligand that we class, like this one, as binding by one donor, the mean error was +0.3, with a standard deviation of 1.9. For the 16 with this case's charges, the mean error was −0.1, with a standard deviation of 2.0. For the 44 with this ligand, the mean error was +0.1, with a standard deviation of 1.5. Too few have this ion to give an error for those.", "scatter": "Independent searches of one solute's outer waters scatter by about 6 kJ/mol, which here is a standard deviation of about 1.5 in the value.", "log₁₀ K of binding": {"ωB97M-V": 3.1, "PBE0-D3(BJ)": 1.0, "r²SCAN-D4": 0.3}, "agreement": "The 3 methods agree in sign, and span 2.8, or 90% of ωB97M-V's value. They share the structures and the model of the water, whose errors aren't in that spread."}, {"model": "with no outer waters", "equation": "[WF₅(H₂O)] + F⁻ ⇌ [WF₆]⁻ + H₂O", "known_error": "Against 553 binding constants that were measured, or follow from measured constants, ωB97M-V's values with no outer waters were 9.3 powers of ten off on average (185% of their mean size), with a mean error of +9.3. The other methods' average misses were: PBE0-D3(BJ) 10.0, r²SCAN-D4 10.1, LC-ωPBE-D3(BJ) 10.4, CCSD(T) 9.1 (on 188). Between like-charged cases that differ only in the ion or the ligand, the 2741 changes were off by 121% of their measured mean size, and 93% of the 1754 of a power of ten or more had the right sign. Within one oxidation state, the 2708 changes were off by 120% of their measured mean size, and 93% of the 1736 of a power of ten or more had the right sign. The check of ωB97M-V, whose marks were 2 powers of ten, 50% and 85%, was missed. For the 270 with a ligand that we class, like this one, as binding by one donor, the mean error was +6.9, with a standard deviation of 5.1. For the 16 with this case's charges, the mean error was +8.7, with a standard deviation of 4.2. For the 44 with this ligand, the mean error was +14.4, with a standard deviation of 3.7. Too few have this ion to give an error for those.", "log₁₀ K of binding": {"ωB97M-V": 24.1, "PBE0-D3(BJ)": 24.3, "r²SCAN-D4": 25.4, "LC-ωPBE-D3(BJ)": 23.3}, "agreement": "The 4 methods agree in sign, and span 2.1, or 9% of ωB97M-V's value. They share the structures and the model of the water, whose errors aren't in that spread.", "in_another_continuum": {"ωB97M-V in C-PCM": 26.9}}], "free_energy's_parts_kJ_per_mol": {"ωB97M-V energy in a vacuum": -369.3, "ωB97M-V SMD solvation": 234.3, "B3LYP-D4 nuclear motion, with spin and symmetry": -2.3, "total with no outer waters": -137.3, "ωB97M-V change to the model with outer waters": 119.7, "total with 12 outer waters": -17.7}, "species": [{"species": "[WF₅(H₂O)]", "spin": "doublet", "spins_tried": ["doublet"], "ωB97M-V_⟨S²⟩": 0.752, "coordination_number": 6, "shape": "octahedral", "opposite_each_other": ["F and F", "F and F", "F and H₂O"], "bonds_to_the_centre": [{"donor": "F", "B3LYP-D4_lengths_Å": [1.865, 1.866, 1.901, 1.923, 1.923], "ωB97M-V_bond_orders": [0.79, 0.78, 0.72, 0.67, 0.66]}, {"donor": "H₂O", "B3LYP-D4_lengths_Å": [2.079], "ωB97M-V_bond_orders": [0.44]}], "ωB97M-V_charges_e": {"W": 2.27, "F, on average": -0.51, "H₂O": 0.28}, "ωB97M-V_spin_on_the_centre": 0.86, "most_positive_proton": {"on": "O", "ωB97M-V_charge_e": 0.47, "B3LYP-D4_bond_length_Å": 0.976}, "ωB97M-V_levels_eV": {"highest filled": -9.066, "lowest empty": -1.091}, "ωB97M-V_dipole_D": 9.78, "ωB97M-V_SMD_solvation_energy_kJ_per_mol": -96.3, "B3LYP-D4_zero_point_energy_kJ_per_mol": 91.4, "symmetry_number": 4, "searched": {"relaxations by the learned potential": 176, "constitutions ranked by DFT": 5, "forms that DFT began to relax": 8}, "other_forms": [{"form": "[WF₅(H₂O)₂]", "spin": "doublet", "shape": "pentagonal bipyramidal", "donors": {"F": 5, "H₂O": 2}, "free_energy_above_it_with_no_outer_waters_kJ_per_mol": {"ωB97M-V": 23.3, "PBE0-D3(BJ)": 29.3, "r²SCAN-D4": 19.4, "LC-ωPBE-D3(BJ)": 32.9}}], "its_clusters_with_outer_waters": [{"hydrogen_bonds_given_to_the_outer_waters": 2, "hydrogen_bonds_taken_from_them": 3, "ωB97M-V_charge_on_them_e": 0.28, "B3LYP-D4_bonds_to_the_centre_Å": {"F": [1.888, 1.889, 1.918, 1.934, 1.934], "H₂O": [1.973]}, "ωB97M-V_chemical_potential_less_that_with_no_outer_waters_kJ_per_mol": -15.7}]}, {"species": "F⁻", "spin": "singlet", "ωB97M-V_most_negative_donor's_charge_e": -1.0, "ωB97M-V_levels_eV": {"highest filled": -10.196, "lowest empty": 3.901}, "ωB97M-V_dipole_D": 0.0, "ωB97M-V_SMD_solvation_energy_kJ_per_mol": -358.7, "B3LYP-D4_zero_point_energy_kJ_per_mol": 0.0, "symmetry_number": 1, "its_clusters_with_outer_waters": [{"hydrogen_bonds_given_to_the_outer_waters": 0, "hydrogen_bonds_taken_from_them": 5, "ωB97M-V_charge_on_them_e": -0.36, "ωB97M-V_chemical_potential_less_that_with_no_outer_waters_kJ_per_mol": -73.5}, {"hydrogen_bonds_given_to_the_outer_waters": 0, "hydrogen_bonds_taken_from_them": 4, "ωB97M-V_charge_on_them_e": -0.35, "ωB97M-V_chemical_potential_less_that_with_no_outer_waters_kJ_per_mol": -68.4}, {"hydrogen_bonds_given_to_the_outer_waters": 0, "hydrogen_bonds_taken_from_them": 4, "ωB97M-V_charge_on_them_e": -0.33, "ωB97M-V_chemical_potential_less_that_with_no_outer_waters_kJ_per_mol": -70.5}]}, {"species": "[WF₆]⁻", "spin": "doublet", "spins_tried": ["doublet"], "ωB97M-V_⟨S²⟩": 0.752, "coordination_number": 6, "shape": "octahedral", "bonds_to_the_centre": [{"donor": "F", "B3LYP-D4_lengths_Å": [1.901, 1.901, 1.919, 1.919, 1.922, 1.922], "ωB97M-V_bond_orders": [0.7, 0.7, 0.67, 0.67, 0.66, 0.66]}], "ωB97M-V_charges_e": {"W": 2.28, "F, on average": -0.55}, "ωB97M-V_spin_on_the_centre": 0.85, "ωB97M-V_levels_eV": {"highest filled": -8.226, "lowest empty": -0.524}, "ωB97M-V_dipole_D": 0.0, "ωB97M-V_SMD_solvation_energy_kJ_per_mol": -189.9, "B3LYP-D4_zero_point_energy_kJ_per_mol": 27.6, "B3LYP-D4_symmetric_stretch_of_the_bonds_to_the_centre_cm⁻¹": 668, "symmetry_number": 24, "searched": {"relaxations by the learned potential": 352, "constitutions ranked by DFT": 6, "forms that DFT began to relax": 10}, "other_forms": [{"form": "[WF₆(H₂O)]⁻", "spin": "doublet", "shape": "pentagonal bipyramidal", "donors": {"F": 6, "H₂O": 1}, "free_energy_above_it_with_no_outer_waters_kJ_per_mol": {"ωB97M-V": 30.7, "PBE0-D3(BJ)": 38.8, "r²SCAN-D4": 30.0, "LC-ωPBE-D3(BJ)": 40.3}}], "B3LYP-D4_harmonic_wavenumbers_cm⁻¹": "82 118 119 127 148 208 228 237 243 319 385 561 574 590 668", "B3LYP-D4_atoms_Å": "W 0.000 0.000 0.000; F 1.543 0.261 1.111; F -1.543 -0.261 -1.110; F 0.013 1.804 -0.600; F -1.198 0.400 1.449; F -0.013 -1.804 0.600; F 1.198 -0.400 -1.449", "its_clusters_with_outer_waters": [{"hydrogen_bonds_given_to_the_outer_waters": 0, "hydrogen_bonds_taken_from_them": 3, "ωB97M-V_charge_on_them_e": -0.1, "B3LYP-D4_bonds_to_the_centre_Å": {"F": [1.868, 1.876, 1.919, 1.938, 1.94, 1.942]}, "ωB97M-V_chemical_potential_less_that_with_no_outer_waters_kJ_per_mol": 24.1}], "the_first_cluster's_B3LYP-D4_atoms_Å": "W 0.000 0.000 0.000; F -0.737 1.566 0.724; F 0.683 -1.591 -0.701; F -0.592 0.563 -1.760; F -1.687 -0.932 0.234; F 0.596 -0.552 1.760; F 1.661 0.931 -0.238; O 2.425 -4.270 2.443; H 1.935 -4.713 1.697; H 3.160 -4.866 2.651; O 6.391 -3.131 -1.323; H 6.352 -4.099 -1.313; H 5.450 -2.844 -1.228; O -2.153 -3.148 -1.556; H -2.068 -2.314 -1.061; H -1.377 -3.170 -2.164; O 3.592 2.381 -2.439; H 4.138 2.714 -3.166; H 3.482 1.421 -2.631; O -1.618 -4.954 0.424; H -1.839 -4.329 -0.314; H -2.120 -5.760 0.230; O 1.103 -5.432 0.393; H 1.449 -5.040 -0.441; H 0.132 -5.257 0.388; O 3.775 -2.314 -1.081; H 3.578 -1.547 -1.670; H 3.543 -2.048 -0.155; O 2.156 -4.292 -1.909; H 2.774 -3.568 -1.610; H 2.703 -4.915 -2.411; O 0.764 -0.706 -3.910; H 0.496 -1.638 -3.721; H 0.226 -0.175 -3.295; O 0.027 -3.287 -3.271; H -0.145 -3.861 -4.033; H 0.809 -3.686 -2.808; O 3.269 -0.345 -2.946; H 2.357 -0.493 -3.318; H 3.874 -0.563 -3.671; O 3.217 -1.807 1.553; H 2.960 -2.703 1.887; H 2.420 -1.267 1.688"}], "notes_on_the_results": {"doubts": ["[WF₅(H₂O)]: Other clusters with outer waters were dropped as DFT relaxed them (in 4 attempts, a hydroxide or hydronium ion split off), so any that lasted may be untypical."]}, "run_times": ["a search by a learned potential (OrbMol-v2, with a cheap continuum), with single points and forces by B3LYP-D4 in C-PCM water in PySCF, 2 runs (10 to 12 atoms): 129 to 137 s each on 8 vCPUs (AMD EPYC).", "relaxation of the likeliest forms by B3LYP-D4 in C-PCM water, in PySCF, 3 runs (10 to 12 atoms): 224 to 498 s each on 8 vCPUs (AMD EPYC).", "a search by a learned potential (OrbMol-v2, with a cheap continuum), with single points by B3LYP-D4 in C-PCM water in PySCF (3 atoms): 18 s on 8 vCPUs (AMD EPYC).", "relaxation of the likeliest forms by B3LYP-D4 in C-PCM water, in PySCF (3 atoms): 17 s on 4 vCPUs (AMD EPYC).", "vibrations by B3LYP-D4 in C-PCM water, in PySCF, 3 runs (3 to 9 atoms): 5 to 243 s each on 4 vCPUs (AMD EPYC).", "def2-TZVPD single points in PySCF, in four functionals in SMD water, and in ωB97M-V also in C-PCM and a vacuum, 10 runs (1 to 12 atoms): 8 to 324 s each on 4 vCPUs (AMD EPYC).", "vibrations by B3LYP-D4 in C-PCM water, in PySCF, 2 runs (10 to 12 atoms): 165 to 192 s each on 16 vCPUs (AMD EPYC).", "a search of outer waters by a learned potential (OrbMol-v2, with a cheap continuum), 5 runs (37 to 45 atoms): 409 to 849 s each on 32 vCPUs (AMD EPYC).", "relaxation with outer waters by B3LYP-D4 in C-PCM water, in PySCF, 7 runs (37 to 45 atoms): 219 to 5,172 s each on 16 vCPUs (AMD EPYC, Intel Xeon).", "a search of outer waters by a learned potential (OrbMol-v2, with a cheap continuum), with a closed-shell stand-in for the centre, 2 runs (43 to 45 atoms): 781 to 1,034 s each on 32 vCPUs (AMD EPYC).", "vibrations with outer waters by B3LYP-D4 in C-PCM water, in PySCF, 7 runs (37 to 45 atoms): 590 to 2,706 s each on 32 vCPUs (AMD EPYC).", "def2-TZVPD single points in PySCF, in three functionals in SMD water, 2 runs (43 to 45 atoms): 892 to 2,765 s each on 16 vCPUs (AMD EPYC).", "single point by B3LYP-D4 in C-PCM water, in PySCF (1 atoms): 10 s on 4 vCPUs (AMD EPYC).", "def2-TZVPD single points in PySCF, in three functionals in SMD water, 3 runs (37 atoms): 510 to 528 s each on 8 vCPUs (AMD EPYC).", "a search by a learned potential (OrbMol-v2, with a cheap continuum and a closed-shell stand-in for the centre), with single points and forces by B3LYP-D4 in C-PCM water in PySCF (10 atoms): 139 s on 8 vCPUs (AMD EPYC)."]}